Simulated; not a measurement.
{"formula": "Ti4CrAl3", "space_group": "P4/mmm", "property": "Bader charges", "method": {"name": "r²SCAN, with Bader's analysis of the density", "program": "our DFT code", "known_error": "In our tests on over 100 crystals, our DFT code's and VASP's mean charges of an element differed by 0.01 e in the median, and by about 0.3 e at most, in perchlorates, where our DFT code's match a calculation with all the electrons."}, "notes": ["Sites are numbered by element in the order of the structure's list, and are given only where an element's atoms differ by 0.05 e or more.", "A Bader charge is not an oxidation state: in a salt it's usually smaller, and in an alloy it also counts how the atoms share the space.", "Our own script averages the atoms' charges, and gives any maximum of the density on a bond between two like atoms of a non-metal or metalloid to those atoms.", "Electrons between the atoms, as in an electride, count as an atom's unless the density has a maximum there.", "The remaining notes are on the crystal's structure and ground state.", "r²SCAN puts the magnetic metals Cr, Fe and Co too low in energy beside many of their compounds, so one that has been made can seem unstable, most of all where that element is among its competing phases.", "r²SCAN can give a metal moments that are too large, or that the real one lacks, and can choose the wrong order."], "structure": {"cell": {"a": 3.074, "c": 13.191}, "sites": [["Ti", "2g", 0, 0, 0.1047], ["Ti", "2g", 0, 0, 0.3677], ["Cr", "1c", 0.5, 0.5, 0], ["Al", "1d", 0.5, 0.5, 0.5], ["Al", "2h", 0.5, 0.5, 0.2359]], "relaxed_in": "r²SCAN", "starting_structure": "a calculated one from the Alexandria database"}, "values": {"mean_charges_e": {"Ti": 0.85, "Cr": -0.99, "Al": -0.8}, "charges_of_unlike_sites_e": {"Ti1": 0.92, "Ti2": 0.78}, "mean_basin_volumes_Å3": {"Ti": 12.4, "Cr": 16.5, "Al": 19.5}}, "ground_state": {"method": "r²SCAN", "program": "our DFT code", "energy_above_hull_meV_per_atom": 71, "magnetic_order": "ferrimagnetic"}, "run_times": {"this_property": ["Our DFT code, r²SCAN single point with Bader charges (8 atoms, 784 k-points, spin-polarised): 91 s on 4 vCPUs (AMD EPYC)."]}}